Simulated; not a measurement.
{"series": "On LiF(100), MCl₄ hands one Cl to one Li atom, and leaves with one of the surface's halogen atoms", "what_changes": "the central atom M", "about": "These values are gathered from the members' own records, and the series may have further members that aren't given here. A pair of members is compared in the methods that have both. The methods disagree on it if two put it in opposite orders, each by more than any stated margin, and it's otherwise too close to tell if one is within that margin. Signs are counted likewise. A percentage is null where the mean size is within the margin. Agreement between methods doesn't show that they're right.", "quantities": [{"quantity": "the largest rise on the whole way from the reactants to the products, any desorption included, in eV", "methods_and_checks": ["A model of a step in thermal atomic layer etching. Materials and reagents are varied systematically, so this pair needn't be a known or workable etch. A star marks what is bound to the surface. Each gas is the one written molecule, though some would condense or form dimers, as those of Al and Ga do strongly. Plane-wave PAW DFT on slabs in the DFT code, with no zero-point terms. A learned potential proposed the structures, r²SCAN+rVV10 converged them, and any other method is a single point on those. This sort missed our check against the temperatures at which chlorosilanes begin to exchange Cl for F on fluoride powders, which tests only an order. Over 14 cases, the path's highest point over the free reagent in r²SCAN+rVV10 put 16 of 22 like pairs (73%) in the measured order, where the mark was 75% and chance gives 50%. No other reagent or sort of surface was tested. Si(CH₃)₄, which doesn't react, lay above SiCl₄ on 5 of the 5 fluorides that have both values, where the mark was 5 of 6. No single step's measured barrier was found. RPBE has no dispersion term, so can put a state that dispersion binds, as it does a large adsorbed molecule, far too high. The methods' agreement is therefore also counted without it. A search with twice the effort and another seed led DFT to a highest saddle or a product over 0.1 eV lower in 8 of 28 repeated cases (by up to 1.19 eV), and to another sort of outcome in 3. On bare oxides alone, it found a lower one in 4 of 7. "], "members": [{"member": "C", "note": "F* + CCl₄ → Cl* + CFCl₃. C goes to a bridging F that isn't bonded to that Li atom. On its way CCl₃ is held as a cation, with a Bader charge of +0.5. In r²SCAN+rVV10 this path's own products lie 0.1 eV above the saddle. Its path ends far above the lowest product."}, {"member": "Hf", "note": "F* + HfCl₄ → Cl* + HfFCl₃. Hf goes to a bridging F of the same Li atom. No saddle was found on its path.", "r²SCAN+rVV10": 1.1, "HSE06-D3(BJ)": 1.28, "rev-vdW-DF2": 0.92, "RPBE": 0.18, "ωB97M-V": 1.07}, {"member": "Si", "note": "F* + SiCl₄ → Cl* + SiFCl₃. Si goes to a bridging F of the same Li atom. The Si–F bond is already made at the path's start, so its saddle is only a later part's, and an earlier one may lie higher. No path was converged up to one of its minima, so a higher saddle may lie there. In r²SCAN+rVV10 another proposed path, which wasn't followed, has a saddle 0.4 eV lower. Its own record lists a doubt.", "r²SCAN+rVV10": 0.98, "HSE06-D3(BJ)": 0.93, "rev-vdW-DF2": 0.99, "RPBE": 1.33, "ωB97M-V": 0.98}, {"member": "Sn", "note": "F* + SnCl₄ → Cl* + SnFCl₃. Sn goes to a bridging F of the same Li atom. No saddle was found on its path.", "r²SCAN+rVV10": 1.18, "HSE06-D3(BJ)": 1.31, "rev-vdW-DF2": 1.05, "RPBE": 0.75, "ωB97M-V": 1.1}, {"member": "Ti", "note": "F* + TiCl₄ → Cl* + TiFCl₃. Ti goes to a bridging F of the same Li atom. Another pose relaxed to a reacted state, so there may be an easier way. In r²SCAN+rVV10 this path's own products lie 0.5 eV above the saddle. Only a part of the step has a saddle, so this path may rise further. Its own record lists a doubt.", "r²SCAN+rVV10": 0.68, "HSE06-D3(BJ)": 0.86, "rev-vdW-DF2": 0.54, "RPBE": 0.47, "ωB97M-V": 0.58}, {"member": "Zr", "note": "F* + ZrCl₄ → Cl* + ZrFCl₃. Zr goes to a bridging F of the same Li atom. In r²SCAN+rVV10 it counts from a deeper bound state that a separate search found, into which no path was calculated. Along the path alone it's 1.09 eV. No saddle was found on its path.", "r²SCAN+rVV10": 1.24, "HSE06-D3(BJ)": 1.45, "rev-vdW-DF2": 0.94, "RPBE": 0.21, "ωB97M-V": 1.24}], "agreement": {"margin": 0.03, "all methods but RPBE": {"on_each_member's_sign": {"agree": 5, "disagree": 0}, "on_each_pair's_order": {"agree": 5, "disagree": 3, "too_close_to_tell": 2}}, "all methods": {"on_each_member's_sign": {"agree": 5, "disagree": 0}, "on_each_pair's_order": {"agree": 2, "disagree": 6, "too_close_to_tell": 2}}, "HSE06-D3(BJ) against r²SCAN+rVV10": {"on_each_member's_sign": {"agree": 5, "disagree": 0}, "on_each_pair's_order": {"agree": 9, "disagree": 0, "too_close_to_tell": 1}, "mean_difference": 0.13, "mean_absolute_difference_as_percent_of_the_mean_size": 14.5, "mean_absolute_difference_in_changes_between_members_as_percent_of_their_mean_size": 43.2}, "rev-vdW-DF2 against r²SCAN+rVV10": {"on_each_member's_sign": {"agree": 5, "disagree": 0}, "on_each_pair's_order": {"agree": 6, "disagree": 3, "too_close_to_tell": 1}, "mean_difference": -0.148, "mean_absolute_difference_as_percent_of_the_mean_size": 14.7, "mean_absolute_difference_in_changes_between_members_as_percent_of_their_mean_size": 50.8}, "ωB97M-V against r²SCAN+rVV10": {"on_each_member's_sign": {"agree": 5, "disagree": 0}, "on_each_pair's_order": {"agree": 9, "disagree": 0, "too_close_to_tell": 1}, "mean_difference": -0.042, "mean_absolute_difference_as_percent_of_the_mean_size": 4.1, "mean_absolute_difference_in_changes_between_members_as_percent_of_their_mean_size": 21.2}, "RPBE against r²SCAN+rVV10": {"on_each_member's_sign": {"agree": 5, "disagree": 0}, "on_each_pair's_order": {"agree": 3, "disagree": 6, "too_close_to_tell": 1}, "mean_difference": -0.448, "mean_absolute_difference_as_percent_of_the_mean_size": 56.8, "mean_absolute_difference_in_changes_between_members_as_percent_of_their_mean_size": 262.9}}}, {"quantity": "the adsorption energy, in eV", "methods_and_checks": ["A model of a step in thermal atomic layer etching. Materials and reagents are varied systematically, so this pair needn't be a known or workable etch. A star marks what is bound to the surface. Each gas is the one written molecule, though some would condense or form dimers, as those of Al and Ga do strongly. Plane-wave PAW DFT on slabs in the DFT code, with no zero-point terms. A learned potential proposed the structures, r²SCAN+rVV10 converged them, and any other method is a single point on those. This sort missed our check against the temperatures at which chlorosilanes begin to exchange Cl for F on fluoride powders, which tests only an order. Over 14 cases, the path's highest point over the free reagent in r²SCAN+rVV10 put 16 of 22 like pairs (73%) in the measured order, where the mark was 75% and chance gives 50%. No other reagent or sort of surface was tested. Si(CH₃)₄, which doesn't react, lay above SiCl₄ on 5 of the 5 fluorides that have both values, where the mark was 5 of 6. No single step's measured barrier was found. RPBE has no dispersion term, so can put a state that dispersion binds, as it does a large adsorbed molecule, far too high. The methods' agreement is therefore also counted without it. A search with twice the effort and another seed led DFT to a highest saddle or a product over 0.1 eV lower in 8 of 28 repeated cases (by up to 1.19 eV), and to another sort of outcome in 3. On bare oxides alone, it found a lower one in 4 of 7. "], "members": [{"member": "C", "note": "F* + CCl₄ → Cl* + CFCl₃. Its own record lists a doubt.", "r²SCAN+rVV10": -0.4, "HSE06-D3(BJ)": -0.56, "rev-vdW-DF2": -0.29, "RPBE": 0.27}, {"member": "Hf", "note": "F* + HfCl₄ → Cl* + HfFCl₃. The gas is bound as an adduct, by its Hf to the surface's F.", "r²SCAN+rVV10": -1.0, "HSE06-D3(BJ)": -1.3, "rev-vdW-DF2": -0.76, "RPBE": 0.03, "ωB97M-V": -1.01}, {"member": "Si", "note": "F* + SiCl₄ → Cl* + SiFCl₃. Its own record lists a doubt.", "r²SCAN+rVV10": -0.41, "HSE06-D3(BJ)": -0.65, "rev-vdW-DF2": -0.3, "RPBE": 0.27, "ωB97M-V": -0.4}, {"member": "Sn", "note": "F* + SnCl₄ → Cl* + SnFCl₃. The gas is bound as an adduct, by its Sn to the surface's F.", "r²SCAN+rVV10": -0.57, "HSE06-D3(BJ)": -0.78, "rev-vdW-DF2": -0.35, "RPBE": 0.41, "ωB97M-V": -0.49}, {"member": "Ti", "note": "F* + TiCl₄ → Cl* + TiFCl₃. The gas is bound as an adduct, by its Ti to the surface's F. Its own record lists a doubt.", "r²SCAN+rVV10": -0.6, "HSE06-D3(BJ)": -0.9, "rev-vdW-DF2": -0.38, "RPBE": 0.39, "ωB97M-V": -0.56}, {"member": "Zr", "note": "F* + ZrCl₄ → Cl* + ZrFCl₃. The gas is bound as an adduct, by its Zr to the surface's F.", "r²SCAN+rVV10": -0.99, "HSE06-D3(BJ)": -1.3, "rev-vdW-DF2": -0.76, "RPBE": 0.04, "ωB97M-V": -1.0}], "agreement": {"margin": 0.03, "all methods but RPBE": {"on_each_member's_sign": {"agree": 6, "disagree": 0}, "on_each_pair's_order": {"agree": 12, "disagree": 0, "too_close_to_tell": 3}}, "all methods": {"on_each_member's_sign": {"agree": 0, "disagree": 5, "too_close_to_tell": 1}, "on_each_pair's_order": {"agree": 8, "disagree": 4, "too_close_to_tell": 3}}, "HSE06-D3(BJ) against r²SCAN+rVV10": {"on_each_member's_sign": {"agree": 6, "disagree": 0}, "on_each_pair's_order": {"agree": 12, "disagree": 0, "too_close_to_tell": 3}, "mean_difference": -0.253, "mean_absolute_difference_as_percent_of_the_mean_size": 38.3, "mean_absolute_difference_in_changes_between_members_as_percent_of_their_mean_size": 22.6}, "rev-vdW-DF2 against r²SCAN+rVV10": {"on_each_member's_sign": {"agree": 6, "disagree": 0}, "on_each_pair's_order": {"agree": 12, "disagree": 0, "too_close_to_tell": 3}, "mean_difference": 0.188, "mean_absolute_difference_as_percent_of_the_mean_size": 28.5, "mean_absolute_difference_in_changes_between_members_as_percent_of_their_mean_size": 21.2}, "ωB97M-V against r²SCAN+rVV10": {"on_each_member's_sign": {"agree": 5, "disagree": 0}, "on_each_pair's_order": {"agree": 8, "disagree": 0, "too_close_to_tell": 2}, "mean_difference": 0.022, "mean_absolute_difference_as_percent_of_the_mean_size": 4.2, "mean_absolute_difference_in_changes_between_members_as_percent_of_their_mean_size": 14.4}, "RPBE against r²SCAN+rVV10": {"on_each_member's_sign": {"agree": 0, "disagree": 5, "too_close_to_tell": 1}, "on_each_pair's_order": {"agree": 8, "disagree": 4, "too_close_to_tell": 3}, "mean_difference": 0.897, "mean_absolute_difference_as_percent_of_the_mean_size": 135.5, "mean_absolute_difference_in_changes_between_members_as_percent_of_their_mean_size": 60.0}}}, {"quantity": "the reaction energy, in eV", "methods_and_checks": ["A model of a step in thermal atomic layer etching. Materials and reagents are varied systematically, so this pair needn't be a known or workable etch. A star marks what is bound to the surface. Each gas is the one written molecule, though some would condense or form dimers, as those of Al and Ga do strongly. Plane-wave PAW DFT on slabs in the DFT code, with no zero-point terms. A learned potential proposed the structures, r²SCAN+rVV10 converged them, and any other method is a single point on those. This sort missed our check against the temperatures at which chlorosilanes begin to exchange Cl for F on fluoride powders, which tests only an order. Over 14 cases, the path's highest point over the free reagent in r²SCAN+rVV10 put 16 of 22 like pairs (73%) in the measured order, where the mark was 75% and chance gives 50%. No other reagent or sort of surface was tested. Si(CH₃)₄, which doesn't react, lay above SiCl₄ on 5 of the 5 fluorides that have both values, where the mark was 5 of 6. No single step's measured barrier was found. RPBE has no dispersion term, so can put a state that dispersion binds, as it does a large adsorbed molecule, far too high. The methods' agreement is therefore also counted without it. A search with twice the effort and another seed led DFT to a highest saddle or a product over 0.1 eV lower in 8 of 28 repeated cases (by up to 1.19 eV), and to another sort of outcome in 3. On bare oxides alone, it found a lower one in 4 of 7. "], "members": [{"member": "C", "note": "F* + CCl₄ → Cl* + CFCl₃. The surface after is in the lowest form that was found with the ligand on that atom, and not the path's own. Its own record lists a doubt.", "r²SCAN+rVV10": 0.03, "rev-vdW-DF2": 0.2, "RPBE": 0.23, "HSE06-D3(BJ)": -0.09, "ωB97M-V": 0.04}, {"member": "Hf", "note": "F* + HfCl₄ → Cl* + HfFCl₃.", "r²SCAN+rVV10": 0.1, "HSE06-D3(BJ)": -0.02, "rev-vdW-DF2": 0.16, "RPBE": 0.21, "ωB97M-V": 0.06}, {"member": "Si", "note": "F* + SiCl₄ → Cl* + SiFCl₃. Its own record lists a doubt.", "r²SCAN+rVV10": -0.25, "HSE06-D3(BJ)": -0.34, "rev-vdW-DF2": -0.12, "RPBE": -0.02, "ωB97M-V": -0.27}, {"member": "Sn", "note": "F* + SnCl₄ → Cl* + SnFCl₃.", "r²SCAN+rVV10": 0.62, "HSE06-D3(BJ)": 0.53, "rev-vdW-DF2": 0.7, "RPBE": 0.75, "ωB97M-V": 0.61}, {"member": "Ti", "note": "F* + TiCl₄ → Cl* + TiFCl₃. Its own record lists a doubt.", "r²SCAN+rVV10": 0.08, "HSE06-D3(BJ)": -0.05, "rev-vdW-DF2": 0.16, "RPBE": 0.2, "ωB97M-V": 0.02}, {"member": "Zr", "note": "F* + ZrCl₄ → Cl* + ZrFCl₃.", "r²SCAN+rVV10": 0.1, "HSE06-D3(BJ)": -0.03, "rev-vdW-DF2": 0.16, "RPBE": 0.21, "ωB97M-V": 0.04}], "agreement": {"margin": 0.03, "all methods but RPBE": {"on_each_member's_sign": {"agree": 2, "disagree": 2, "too_close_to_tell": 2}, "on_each_pair's_order": {"agree": 9, "disagree": 3, "too_close_to_tell": 3}}, "all methods": {"on_each_member's_sign": {"agree": 1, "disagree": 2, "too_close_to_tell": 3}, "on_each_pair's_order": {"agree": 9, "disagree": 3, "too_close_to_tell": 3}}, "rev-vdW-DF2 against r²SCAN+rVV10": {"on_each_member's_sign": {"agree": 5, "disagree": 0, "too_close_to_tell": 1}, "on_each_pair's_order": {"agree": 9, "disagree": 3, "too_close_to_tell": 3}, "mean_difference": 0.0967, "mean_absolute_difference_as_percent_of_the_mean_size": 49.2, "mean_absolute_difference_in_changes_between_members_as_percent_of_their_mean_size": 16.6}, "HSE06-D3(BJ) against r²SCAN+rVV10": {"on_each_member's_sign": {"agree": 2, "disagree": 1, "too_close_to_tell": 3}, "on_each_pair's_order": {"agree": 12, "disagree": 0, "too_close_to_tell": 3}, "mean_difference": -0.113, "mean_absolute_difference_as_percent_of_the_mean_size": 57.6, "mean_absolute_difference_in_changes_between_members_as_percent_of_their_mean_size": 7.0}, "ωB97M-V against r²SCAN+rVV10": {"on_each_member's_sign": {"agree": 4, "disagree": 0, "too_close_to_tell": 2}, "on_each_pair's_order": {"agree": 9, "disagree": 0, "too_close_to_tell": 6}, "mean_difference": -0.03, "mean_absolute_difference_as_percent_of_the_mean_size": 16.9, "mean_absolute_difference_in_changes_between_members_as_percent_of_their_mean_size": 11.4}, "RPBE against r²SCAN+rVV10": {"on_each_member's_sign": {"agree": 4, "disagree": 0, "too_close_to_tell": 2}, "on_each_pair's_order": {"agree": 9, "disagree": 0, "too_close_to_tell": 6}, "mean_difference": 0.15, "mean_absolute_difference_as_percent_of_the_mean_size": 76.3, "mean_absolute_difference_in_changes_between_members_as_percent_of_their_mean_size": 19.2}}}]}